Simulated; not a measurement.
{"formula": "Zr3TiBi2", "space_group": "Immm", "property": "surface energy and work function", "of": {"face": "(0 1 1)", "terminations": ["half a plane of Bi, with Ti at 0.57 Å beneath it as cut", "half a plane of Bi, with Zr at 0.79 Å beneath it as cut"]}, "method": {"name": "r²SCAN on a slab", "program": "dft", "known_error": "In our r²SCAN tests on four faces of Fe and Ni, work functions were 0.25 to 1.0 eV too low, and Fe's mean surface energy matched measurement; other magnets' are untested."}, "notes": ["The slab was started in the crystal's magnetic order, and no other was tried at the face.", "The surface stress is rough: in our test on one face of a metal, it went from 0.8 to 1.9 N/m with the mesh and the thickness.", "The moments are sizes, for each element's outermost atoms, however deep those lie. Each is within a sphere whose radius is about 0.4 of its atom's shortest bond, so a change in that bond at the face changes the value by that alone.", "The cut leaves half of one plane on each side, and a face that ends in a whole plane can have very different values.", "The cut breaks 19.7 Zr–Bi (3.00 to 3.07 Å), 12.1 Zr–Ti (2.95 to 3.49 Å) and 3.0 Ti–Bi (2.96 Å) bonds per nm², for the two new faces together.", "The slab's two sides differ, so its energy and stress are their means, and any pair of numbers is in the order of the terminations.", "The slab is bare and stoichiometric. A learned potential (PET-OMat) chose its cut and starting positions, from which r²SCAN relaxed it, with its middle held. A reconstruction may have been missed, and no other thickness was tried.", "The values leave out spin–orbit coupling."], "caution": "Some of these results are doubtful; see the notes after them.", "structure": {"cell": {"a": 4.018, "b": 4.333, "c": 15.803}, "sites": [["Zr", "2a", 0, 0, 0], ["Zr", "4j", 0.5, 0, 0.1728], ["Ti", "2c", 0.5, 0.5, 0], ["Bi", "4j", 0.5, 0, 0.3627]], "relaxed_in": "r²SCAN", "starting_structure": "a calculated one from the Alexandria database", "slab": {"atoms": 36, "thickness_A": 12.5, "surface_cell": {"a": 8.04, "b": 8.43, "gamma": 76.5}}}, "values": {"mean_surface_energy_J_per_m2": 1.41, "work_function_eV": [3.97, 3.89], "mean_tensile_surface_stress_averaged_over_directions_N_per_m": 1.9, "outer_atoms_move_out_from_slab_middle_A": [{"Bi": -0.01}, {"Bi": -0.03}], "moment_within_spheres_of_topmost_atoms_μB": [{"Ti": 1.27}, {"Ti": 0.96}], "their_moment_within_spheres_in_the_crystal_μB": [{"Ti": 0.97}, {"Ti": 0.97}]}, "ground_state": {"method": "r²SCAN", "program": "dft", "energy_above_hull_meV_per_atom": 0, "magnetic_order": "antiferromagnetic"}, "notes_on_the_results": {"notes": ["The final run, on a finer mesh than the relaxation's, leaves forces of up to 0.12 eV/Å, so the moves are rough.", "Another cut of this face gives 1.47 J/m², as the mean of its two sides.", "Another cut of this face gives 1.46 J/m².", "The remaining notes are on the crystal's structure and ground state.", "Only some starts reach its moments, and DFT often gives such a metal moments that the real one lacks, so this one's may not be real.", "In its magnetic order, a distortion strains the crystal by up to 0.2% and shifts atoms by up to 0.02 Å, which is averaged out in the structure that is given."]}, "run_times": {"this_property": ["The learned potential PET-OMat, first guess at the structure, which DFT may not use (12 atoms): 10 s on 4 vCPUs (AMD EPYC).", "The learned potential PET-OMat, screening and relaxations of candidate slabs, 3 runs (at most 96 atoms): from 89 s (1 face) to 3.5 min (12 faces) on 16 vCPUs (AMD EPYC), summing to 6.5 min.", "r²SCAN relaxation in a fixed cell, 8 runs (spin-polarised, cell with vacuum): from 42 s (24 atoms, 45 k-points, 5 steps) to 24 min (48 atoms, 25 k-points, 8 steps) on 16 vCPUs, summing to 1.9 h.", "r²SCAN single point, 12 runs (spin-polarised): from 65 s (12 atoms, 819 k-points) to 16 min (48 atoms, 49 k-points, cell with vacuum) on 16 vCPUs, summing to 84 min.", "Together these used 54 vCPU-hours.", "These runs were for 8 cuts of its faces together."]}}